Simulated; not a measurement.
{"formula": "IrSBr", "space_group": "Pmmn", "property": "spin–orbit splittings at the band edges", "method": {"name": "r²SCAN with spin–orbit coupling", "program": "dft", "known_error": "In our tests on 11 semiconductors with no atom heavier than tellurium, r²SCAN's split-off energies were typically 5% under the measured ones (in Carrier and Wei, arXiv:cond-mat/0403409), while its gaps are usually too narrow, and its spin splittings have had only one test against measurement (Sakano et al., arXiv:1205.3005)."}, "notes": ["The bands, and so the gap, were made self-consistent with spin–orbit coupling, with no atom moved.", "The crystal has an inversion, which with time reversal keeps every level twofold, so no band's spins are split.", "Coordinates of k are in the reciprocal axes of the conventional cell.", "The remaining notes are on the crystal's structure and ground state.", "The ground state's two gaps alone don't show whether spin–orbit coupling has inverted the bands."], "caution": "Some of these results are doubtful; see the notes after them.", "values": {"r²SCAN_gap_without_the_coupling_eV": 0.31, "r²SCAN_gap_with_the_coupling_eV": 0.41, "valence_top_at": "zone-boundary point k = (0, 0, 0.5)", "conduction_bottom_at": "near k = (0.36, 0, 0.5)", "valence_spin_splitting_meV": 0, "valence_spin_splitting_coefficient_α_eV_Å": 0, "conduction_spin_splitting_meV": 0, "conduction_spin_splitting_coefficient_α_eV_Å": 0}, "structure": {"origin_choice": 2, "cell": {"a": 3.589, "b": 4.602, "c": 7.973}, "sites": [["Ir", "2a", 0.25, 0.25, 0.1273], ["S", "2b", 0.25, 0.75, 0.0603], ["Br", "2b", 0.25, 0.75, 0.6467]], "relaxed_in": "r²SCAN+rVV10", "starting_structure": "a calculated one, made by putting other elements into a structure from the Materials Project or the Crystallography Open Database and relaxing it with the learned potential PET-OMat"}, "ground_state": {"method": "r²SCAN+rVV10", "program": "dft", "energy_above_hull_meV_per_atom": 25, "magnetic_order": "none"}, "notes_on_the_results": {"notes": ["In so narrow a gap the coupling may have inverted the bands, which this calculation doesn't check.", "Without the coupling, neither edge is a threefold level that lies clear of the other bands, so no split-off energy is given.", "The remaining notes are on the crystal's structure and ground state.", "In r²SCAN+rVV10, a gap as narrow as this crystal's is often half the real one, or less."]}, "run_times": {"this_property": ["r²SCAN single point, 2 runs (6 atoms): 10 s (105 k-points) and 17 s (288 k-points) on 4 vCPUs (Intel Xeon).", "r²SCAN single point with band energies, 3 runs (6 atoms, 168 k-points): from 10 s (bands at 7 k-points) to 22 s (bands at 194 k-points) on 4 vCPUs (Intel Xeon), summing to 47 s.", "r²SCAN+SOC single point with band energies (6 atoms, 120 k-points, with a search for the band edges over many further k-points): 6 s on 16 vCPUs (Intel Xeon).", "Together these used 6.5 vCPU-minutes."]}}